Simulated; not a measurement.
{"formula": "CuZn2InS4", "space_group": "I-42m", "property": "effective masses", "method": {"name": "r²SCAN without spin–orbit coupling or phonons, as the bare bands' conductivity masses, averaged over each edge's carriers at 300 K", "program": "The DFT code and BoltzTraP2 26.3.1"}, "notes": ["A carrier's mass is the harmonic mean over directions.", "The distance to the next band is the least at one k-point, among the states within 0.1 eV of the edge.", "Spin–orbit coupling on its heavy atoms can change the masses markedly.", "Spin–orbit coupling splits a degenerate valence top, and can make the holes' density-of-states mass lighter.", "The remaining notes are on the crystal's structure and ground state.", "r²SCAN puts Cu's and Ag's filled d levels too high, so such a compound's gap is typically 0.6 to 1.1 eV too narrow, and can close."], "caution": "Some of these results are doubtful; see the notes after them.", "values": {"electron_mass_mₑ": 0.18, "electron_masses_by_direction_mₑ": {"in the ab plane": 0.17, "along c": 0.19}, "electron_density_of_states_mass_mₑ": 0.17, "effective_density_of_conduction_states_at_300_K_per_cm3": 1.8e+18, "conduction_bottom_at": "Γ", "distance_to_the_next_conduction_band_eV": 1.5, "hole_mass_mₑ": 1.1, "hole_masses_by_direction_mₑ": {"in the ab plane": 0.99, "along c": 1.3}, "hole_density_of_states_mass_mₑ": 2.3, "effective_density_of_valence_states_at_300_K_per_cm3": 8.7e+19, "valence_top_at": "Γ", "distance_to_the_next_valence_band_eV": 0.0}, "structure": {"cell": {"a": 5.453, "c": 10.956}, "sites": [["Cu", "2a", 0, 0, 0], ["Zn", "4d", 0, 0.5, 0.25], ["In", "2b", 0, 0, 0.5], ["S", "8i", 0.2362, 0.2362, 0.1286]], "relaxed_in": "r²SCAN", "starting_structure": "a calculated one from the Materials Project"}, "ground_state": {"method": "r²SCAN", "program": "dft", "energy_above_hull_meV_per_atom": 5, "magnetic_order": "none"}, "notes_on_the_results": {"notes": ["Two bands meet at the valence top.", "The gap of these bands, 1.19 eV, is well under HSE06's with spin–orbit coupling, 2.03, so a light band's mass is probably too light."], "on_the_method": {"known_error": "These bands' gap is far from HSE06's, which our tests don't cover, and a light band's mass can then be off by a factor of two or more."}}, "run_times": {"this_property": ["r²SCAN single point with band energies, 2 runs (8 atoms, 75 k-points): 6 s (bands at 46 k-points) and 8 s (bands at 62 k-points) on 4 vCPUs (AMD EPYC).", "r²SCAN single point with band energies, 4 runs (8 atoms, 75 k-points): from 9 s (bands at 182 k-points) to 12 s (bands at 255 k-points) on 16 vCPUs (AMD EPYC), summing to 39 s.", "BoltzTraP2, band interpolation and Boltzmann transport (8 atoms, 4 bands, 521 irreducible k-points): 25 s on 4 vCPUs (AMD EPYC).", "Together these used 13 vCPU-minutes."]}}